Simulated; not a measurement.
{"formula": "Sr3P14", "space_group": "P2_1/c", "property": "point defect", "of": {"defect": "N on P's site", "site": ["P", "4e", 0.4266, 0.5516, 0.8186]}, "method": {"name": "r²SCAN supercell at one k-point, searched from several starting structures in PBEsol, corrected for its size, and set against HSE06's band edges", "program": "VASP 6.6.1, with our DFT code for the band edges and the permittivity, and pydefect 0.10.1 for the correction", "known_error": "This sort of defect wasn't checked systematically, but donors' levels deeper than 0.1 eV were 0.4 eV from measured ones on average, and anion vacancies' 0.6 eV; formation energies were 0.5 eV off for Schottky and Frenkel pairs, nearly all in halides, and a like calculation of neutral oxygen vacancies was 0.8 eV off."}, "notes": ["An electron that might trap itself beside it wasn't sought. Only the nearest neighbours are listed, so longer bonds may be left out.", "The remaining notes are on the crystal's structure and ground state.", "The gap in r²SCAN is typically 20 to 30% too narrow, by our tests."], "caution": "Some of these results are doubtful; see the notes after them.", "values": {"stable_charges": null, "transition_levels": null, "formation_energy_with_fermi_level_at_valence_band_top_eV": null, "formation_energy_with_fermi_level_in_mid_gap_eV": null}, "structure": {"cell": {"a": 6.386, "b": 12.804, "c": 11.782, "beta": 122.72}, "sites": [["Sr", "2a", 0, 0, 0], ["Sr", "4e", 0.1954, 0.1578, 0.3872], ["P", "4e", 0.0273, 0.1472, 0.6461], ["P", "4e", 0.2454, 0.2273, 0.1376], ["P", "4e", 0.2526, 0.0021, 0.684], ["P", "4e", 0.2792, 0.0822, 0.859], ["P", "4e", 0.3796, 0.7079, 0.7287], ["P", "4e", 0.3888, 0.6758, 0.5485], ["P", "4e", 0.4266, 0.5516, 0.8186]], "relaxed_in": "r²SCAN", "starting_structure": "a calculated one from the Materials Project"}, "ground_state": {"method": "r²SCAN", "program": "our DFT code", "energy_above_hull_meV_per_atom": 3, "magnetic_order": "none"}, "notes_on_the_results": {"notes": ["Charges from +2 to −2 were calculated, in a supercell of 68 atoms whose images lie 11.8 Å apart. There, at one mean-value k-point, away from Γ, VASP relaxed 19 defect structures with PBEsol, and then, with r²SCAN, the best at each charge that the defect held. A relaxation stops, often at its first step in the second functional, once it is predicted to gain under 4 meV more in the first or 8 meV in the second, and that gain is counted. One that runs out of steps may have up to 50 meV left. The size correction (after Kumagai and Oba) uses a static permittivity of 12.0 to 15.0 by axis. Of three sites it is on the one that is lowest at a charge of 0, by 0.56 and 0.86 eV in PBEsol. Its other charges were started only there, and on another site its levels may differ. Of the seven sites that P has, only three were calculated.", "The band edges are HSE06's, by our DFT code, 2.5 eV apart. Aligned by the mean electrostatic potential, HSE06's valence-band top lies 0.29 eV below r²SCAN's, and its conduction-band bottom 0.16 eV above r²SCAN's, whose gap is 2.10 eV with the supercell's settings. Unless it is said below, a deep level stays put while those edges move, so its depth changes by that edge's shift.", "The defect's levels aren't settled, since at a charge of −2 the whole cell rearranged. Started from the same rearrangement, the perfect supercell gains nothing that matters in PBEsol, so the rearrangement is the defect's own, and reaches too far for this cell.", "The study goes on without counting those runs of the defect, so none of the numbers below is settled. As the Fermi level rises through the gap, the defect's charge goes from +2 to 0, then −2. (+2/0) lies 0.40 eV above the valence-band top and 2.14 eV below the conduction-band bottom. It takes more than one electron at once (negative U), and there the charge +1 lies 0.23 eV higher with its hole self-trapped (and its self-interaction taken out). (0/−2) lies 2.15 eV above the valence-band top and 0.39 eV below the conduction-band bottom. It takes more than one electron at once (negative U), and there the charge −1 lies 0.12 eV higher.", "At a charge of 0, it has 2 P at 1.67 to 1.72 Å, where P had 2 P at 2.16 to 2.21 Å, and lies 0.5 Å off the site. At a charge of +2, it has 2 P at 1.67 to 1.73 Å, where P had 2 P at 2.16 to 2.21 Å, and lies 0.4 Å off the site, and one Sr atom has moved 0.9 Å towards the defect's site. At a charge of −2, it has 1 P at 1.60 Å, where P had 2 P at 2.16 to 2.21 Å (of which 1 P is now 3.60 Å away), and lies 0.9 Å off the site, and one Sr atom has moved 1.4 Å towards the defect's site.", "Formation energy, not settled: 1.22 eV with the Fermi level in mid-gap (0.41 eV at the valence-band top and 0.44 eV at the conduction-band bottom), under the conditions of growth that favour the defect most, with chemical potentials, counted from the elements at 0 K, of −1.08 eV for N and −0.07 eV for P, in equilibrium with solid SrP₇ (structure by analogy), solid SrP₃ from the Materials Project and solid SrP₂N₄ from the Materials Project. These energies put the crystal 3 meV per atom above its competing phases of other formulas, which is within the functional's error, so it is taken as level with them, which narrows the chemical potentials' range or fixes them.", "At a charge of −2 the defect can capture a hole from the valence-band top, which frees 2.03 eV. Its luminescence isn't settled, since its levels aren't, so these numbers are only for information. The atoms then move, by 14.8 amu^½ Å in mass-weighted distance, and give 0.55 eV to phonons, so the emission peaks at 1.48 eV. Of that relaxation, 0.15 eV is the correction for the cell's size, mostly for the ions' polarisation beyond it. The motion and its forces are only those within the cell. By the forces that set off that motion, the phonons' mean energy is 22 meV, and so the Huang–Rhys factor is 25. That makes the band 0.26 eV wide at half its height in the cold, and 0.41 eV at 300 K. The two states' parabolas cross 0.99 eV up, which is the classical barrier to capture without light. Any error in HSE06's gap passes into these energies. This capture is at the level (−1/−2), 2.03 eV above the valence-band top and 0.51 eV below the conduction-band bottom. That isn't among the levels above, since the state at a charge of −1 misses being stable by 0.12 eV where it comes nearest. In that state, with one unpaired electron and 60% of the atoms' spin on two P, it has 2 P at 1.68 to 1.72 Å, where P had 2 P at 2.16 to 2.21 Å, and lies 0.6 Å off the site, and one Sr atom has moved 0.9 Å towards the defect's site.", "At a charge of −2 at least one starting structure didn't settle, or rearranged the whole cell, and is left out.", "These further numbers aren't settled. Another state at a charge of −2 isn't counted, since the whole cell rearranged. If it is counted, then by r²SCAN's own states, at +2, 0, −1 and −2, without the trapped one, (0/−2) lies 0.48 eV below the conduction-band bottom."]}, "run_times": {"this_property": ["Our DFT code, r²SCAN single point (34 atoms, 12 k-points): 18 s on 4 vCPUs (AMD EPYC).", "Our DFT code, HSE06 single point with band energies (34 atoms, 12 k-points, bands at 6 k-points): 5.8 min on 32 vCPUs (AMD EPYC).", "Our DFT code, r²SCAN single point with band energies (34 atoms, 45 k-points, bands at 4 k-points): 15 s on 16 vCPUs (AMD EPYC).", "Our DFT code, r²SCAN DFPT Γ-point phonons, permittivity and Born charges with their ground state (34 atoms, 24 k-points, further k-points of its own for the field's response): 5.3 min on 16 vCPUs (Intel Xeon).", "pydefect, finite-size charge corrections, 35 runs: 2 to 5 s each on 4 vCPUs (AMD EPYC), summing to 1.7 min.", "Its runs, timed or not, include those on the perfect crystal, and any on an element, but not those behind its hull of competing phases."]}}